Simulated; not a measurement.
{"material": "amorphous SiO₂/largely crystalline HfO₂ with an oxide layer of 75% Sc and 25% Be", "family": "dipole layers between amorphous silica and largely crystalline hafnia", "design": {"dopant": "Be", "codopant": "Sc", "share": 75}, "added_cations_1e14_per_cm2": {"Be": 1.81, "Sc": 5.44}, "method": "Learned potentials made this structure. NEP89 quenched the two films, and PET-MAD relaxed them, and then, with every mass set to 25 u, melted the middle of the stack at 5000 K, held it at 3200 K for 4.5 ps, cooled it to 1400 K in 9 ps and then to 100 K, and relaxed it. r²SCAN at 500 eV (PAW, Γ point, dipole correction) then relaxed it for up to 12 steps, towards 0.12 eV/Å. Atoms tagged 0 stayed where the potentials put them, and those tagged 2 moved as one body. The undoped stacks' and crystalline oxides' values were calculated beforehand in the DFT code, with the same PAW files. A threshold shift is the vacuum step of a blank, which is the same stack with a layer of HfO₂, less this stack's.", "check_against_measurements": "This method missed its check: for six elements, differences between mean shifts were 0.32 V off, where 0.25 was allowed and predicting no change gives 0.44. That supports a large change's direction, and not its size. The other quantities are unchecked. No measured shift was compared for Be. Measured with Sc alone, in other stacks: −0.05 V for a whole film of its oxide, with fixed charge taken out (Adachi et al., ECS Transactions 11(4), 157, 2007).", "limits": "There is no silicon channel, gate metal or fixed charge, and the layer was put at the interface by hand. The potentials have no explicit long-range electrostatics. PET-MAD's energies favour large dipoles more than r²SCAN's do, so it probably exaggerates differences between layers. The slab's free faces can set its gap. The melt's height is fixed by an assumed volume for each oxide, which the added thickness mostly repeats.", "note": "This is one small glass. Its step scatters from glass to glass by 0.6 to 1.2 V, depending on the layer, so only the mean of many is a prediction. A state's shares are as the DFT code divides it among the atoms, and another division would give other shares.", "zero_of_the_shifts": "The blank only adds HfO₂ to HfO₂, which should shift nothing, yet its vacuum step lies 0.26 ± 0.05 V from that of the stack with no layer, for an unknown cause. So the zero of these shifts is unsure by about that much, and those from the blank were mostly more negative than the measured ones. This layer's mean shift is negative from the blank and positive from the stack with no layer, so the calculation doesn't show which way it moves a threshold.", "threshold_shift_of_all_cells_V": {"mean": -0.103, "standard_error": 0.061, "cells": 128, "mean_from_the_stack_with_no_layer": 0.162}, "r2SCAN": {"vacuum_step_hafnia_less_silica_eV": -0.89, "slab_gap_eV": 4.23, "highest_filled_state_shares": {"O": 0.95, "Si": 0.0, "Hf": 0.04, "Sc": 0.01, "Be": 0.0}, "lowest_empty_state_shares": {"O": 0.24, "Si": 0.01, "Hf": 0.05, "Sc": 0.7, "Be": 0.0}, "threshold_shift_V": -0.376, "largest_force_left_eV_per_angstrom": 0.108, "dopants": {"Be": {"effective_coordination_number": 3.32, "oxygen_bond_angstrom": 1.569, "share_of_its_oxygens_on_Si": 0.86, "share_of_its_oxygens_on_Hf": 0.14}, "Sc": {"effective_coordination_number": 5.01, "oxygen_bond_angstrom": 2.073, "share_of_its_oxygens_on_Si": 0.42, "share_of_its_oxygens_on_Hf": 0.58}}, "Si_O_Si_bridges": 40, "oxygens_on_one_Si": 16, "O_O_bonds": 0}, "structure_from_the_learned_potentials": {"cell_angstrom": [10.5, 10.5, 28.0], "elements": "O O Si O O O O O O Si Si O Si Si Si O O O Si O O O Si O O O Si Si O O Si O O O Si O Si O O Si O O O O O Si O Si O Si Si O O Si Si Si O O O O O Si O O O O Si Si O O O O Hf O O Hf Hf O O Hf O O O Hf O O O O O O O O O Hf O O O Hf Hf O O Hf O Hf O O Hf O Hf O Hf O O O Hf O Hf Hf O O O O O Hf Hf O Hf Hf Hf Hf O O O O O O Hf O O O O Hf O O Sc O Be Be O O Sc O O O O O O O O Sc Sc Sc Sc", "tags": "0111101110000010111110111110000101101110001000100110001101101110110101012112212111112221121122221122211112222121211112222211211211111122112222221111111111111111111", "positions_angstrom": [[4.499, 5.243, 7.919], [2.67, 1.054, 13.956], [3.013, 2.486, 10.929], [5.521, 5.302, 10.441], [1.522, 8.212, 10.958], [5.368, 9.921, 7.749], [6.211, 3.324, 12.034], [8.248, 1.566, 10.937], [10.445, 6.39, 10.083], [0.792, 3.009, 8.57], [7.914, 2.068, 6.295], [8.447, 5.785, 8.429], [2.76, 0.124, 5.555], [0.438, 2.083, 5.785], [8.928, 5.92, 9.936], [2.792, 8.955, 5.142], [9.867, 0.135, 17.023], [7.336, 9.494, 10.599], [10.381, 7.591, 14.291], [8.067, 6.991, 10.743], [9.268, 6.501, 14.781], [0.823, 3.657, 5.4], [3.106, 8.396, 10.666], [5.972, 0.98, 9.753], [5.978, 7.734, 11.99], [7.001, 3.356, 9.533], [3.164, 2.577, 14.055], [3.788, 9.513, 7.943], [1.086, 4.467, 7.851], [6.609, 2.054, 5.29], [2.963, 7.455, 5.972], [3.557, 6.919, 10.06], [4.731, 3.863, 5.665], [4.268, 3.165, 10.175], [4.831, 6.241, 9.298], [4.02, 1.155, 5.136], [8.901, 2.54, 14.432], [1.584, 5.605, 11.909], [3.682, 8.878, 12.107], [8.201, 5.135, 6.972], [9.337, 1.757, 5.542], [6.716, 5.608, 6.403], [8.769, 4.541, 10.876], [8.079, 3.522, 6.999], [2.84, 0.066, 7.174], [6.01, 0.874, 8.165], [5.934, 7.489, 9.265], [5.057, 2.26, 5.823], [9.622, 5.495, 6.201], [8.472, 3.005, 10.174], [5.748, 3.694, 10.568], [3.342, 8.028, 7.449], [1.396, 0.926, 5.095], [5.08, 5.308, 6.39], [0.773, 6.868, 11.405], [6.767, 7.96, 10.633], [7.493, 1.018, 7.486], [6.92, 10.137, 17.075], [2.83, 3.326, 12.481], [1.676, 6.366, 5.989], [1.789, 2.695, 9.839], [0.011, 10.482, 15.488], [9.771, 2.941, 9.22], [4.261, 6.503, 5.592], [3.429, 9.494, 9.522], [10.2, 7.227, 12.638], [0.707, 5.04, 6.339], [6.951, 0.53, 10.965], [0.707, 1.94, 7.367], [0.191, 8.011, 17.37], [5.08, 1.998, 7.436], [9.952, 1.29, 14.708], [9.013, 4.654, 21.366], [5.499, 2.2, 19.233], [5.552, 10.183, 19.347], [3.761, 2.068, 22.472], [7.261, 2.068, 22.474], [2.188, 2.097, 18.723], [5.51, 6.017, 22.847], [2.124, 8.894, 17.386], [1.82, 10.144, 19.036], [3.455, 7.418, 16.715], [9.156, 4.896, 19.038], [8.889, 8.871, 17.662], [0.257, 8.791, 21.09], [9.014, 3.212, 22.896], [3.761, 8.79, 21.087], [4.392, 2.003, 16.96], [8.885, 3.696, 15.594], [3.765, 6.068, 20.888], [7.146, 4.954, 17.273], [2.11, 7.425, 18.96], [7.256, 8.789, 21.089], [9.006, 9.903, 21.373], [7.259, 6.07, 20.888], [9.007, 0.768, 22.846], [2.009, 4.841, 19.209], [0.374, 6.341, 18.698], [5.509, 9.907, 21.376], [7.266, 3.54, 21.08], [2.01, 3.21, 22.89], [0.254, 1.155, 18.744], [4.819, 2.271, 14.09], [4.171, 0.041, 13.047], [1.083, 5.387, 16.949], [0.262, 6.071, 20.887], [5.514, 4.656, 21.365], [5.51, 0.772, 22.853], [0.258, 7.314, 22.476], [8.908, 2.074, 19.04], [3.76, 7.314, 22.476], [9.901, 9.111, 14.752], [9.005, 8.458, 22.901], [5.504, 5.006, 19.287], [8.799, 3.493, 17.589], [5.449, 7.43, 18.443], [7.17, 6.354, 18.783], [0.26, 2.067, 22.47], [2.009, 6.015, 22.843], [3.764, 3.539, 21.078], [2.01, 0.768, 22.843], [0.257, 0.82, 20.887], [1.379, 7.255, 14.715], [7.116, 0.923, 18.814], [7.256, 7.314, 22.477], [8.939, 7.385, 19.05], [2.068, 3.634, 17.37], [2.009, 9.902, 21.371], [5.453, 8.596, 16.58], [3.764, 6.247, 18.71], [3.828, 4.814, 17.229], [0.206, 2.754, 17.405], [1.525, 10.159, 15.913], [7.472, 7.594, 16.95], [3.767, 0.82, 20.889], [2.009, 8.457, 22.899], [3.925, 0.898, 18.72], [7.349, 1.976, 14.304], [7.257, 0.82, 20.89], [0.262, 3.54, 21.076], [5.506, 8.461, 22.905], [2.013, 4.654, 21.365], [9.01, 6.017, 22.845], [5.512, 3.214, 22.891], [7.457, 6.046, 15.551], [5.722, 7.118, 15.156], [2.68, 4.944, 12.646], [6.21, 2.256, 13.136], [9.377, 3.38, 13.145], [3.374, 1.035, 11.433], [5.488, 3.561, 17.787], [6.092, 0.678, 12.344], [7.101, 5.398, 13.677], [3.611, 5.61, 13.674], [3.953, 9.821, 17.408], [8.878, 10.084, 19.253], [7.091, 2.317, 17.201], [5.14, 9.975, 14.913], [2.504, 3.525, 15.212], [8.905, 5.235, 12.983], [5.421, 6.43, 13.292], [5.908, 1.194, 15.707], [2.653, 5.967, 15.464]]}, "structure_after_r2SCAN": {"cell_angstrom": [10.5, 10.5, 28.0], "elements": "O O Si O O O O O O Si Si O Si Si Si O O O Si O O O Si O O O Si Si O O Si O O O Si O Si O O Si O O O O O Si O Si O Si Si O O Si Si Si O O O O O Si O O O O Si Si O O O O Hf O O Hf Hf O O Hf O O O Hf O O O O O O O O O Hf O O O Hf Hf O O Hf O Hf O O Hf O Hf O Hf O O O Hf O Hf Hf O O O O O Hf Hf O Hf Hf Hf Hf O O O O O O Hf O O O O Hf O O Sc O Be Be O O Sc O O O O O O O O Sc Sc Sc Sc", "tags": "0111101110000010111110111110000101101110001000100110001101101110110101012112212111112221121122221122211112222121211112222211211211111122112222221111111111111111111", "positions_angstrom": [[4.499, 5.243, 7.919], [2.699, 0.949, 13.741], [3.102, 2.404, 10.764], [5.544, 5.296, 10.474], [1.476, 8.091, 10.848], [5.368, 9.921, 7.749], [6.214, 3.223, 11.932], [8.258, 1.508, 10.819], [10.484, 6.254, 9.957], [0.792, 3.009, 8.57], [7.914, 2.068, 6.295], [8.447, 5.785, 8.429], [2.76, 0.124, 5.555], [0.438, 2.083, 5.785], [8.931, 5.92, 9.924], [2.792, 8.955, 5.142], [9.961, -0.048, 16.676], [7.36, 9.514, 10.307], [10.458, 7.353, 14.149], [8.142, 7.1, 10.625], [9.403, 6.262, 14.73], [0.823, 3.657, 5.4], [3.061, 8.309, 10.61], [5.933, 1.042, 9.732], [5.972, 7.834, 11.784], [7.066, 3.381, 9.488], [3.243, 2.448, 13.821], [3.788, 9.513, 7.943], [1.086, 4.467, 7.851], [6.609, 2.054, 5.29], [2.963, 7.455, 5.972], [3.577, 6.859, 10.022], [4.731, 3.863, 5.665], [4.311, 3.18, 10.025], [4.857, 6.208, 9.271], [4.02, 1.155, 5.136], [8.998, 2.234, 14.006], [1.654, 5.444, 11.737], [3.575, 8.737, 12.075], [8.201, 5.135, 6.972], [9.337, 1.757, 5.542], [6.716, 5.608, 6.403], [8.737, 4.578, 10.888], [8.079, 3.522, 6.999], [2.84, 0.066, 7.174], [6.01, 0.874, 8.165], [5.962, 7.421, 9.131], [5.057, 2.26, 5.823], [9.622, 5.495, 6.201], [8.51, 3.016, 10.215], [5.787, 3.661, 10.48], [3.342, 8.028, 7.449], [1.396, 0.926, 5.095], [5.08, 5.308, 6.39], [0.808, 6.696, 11.272], [6.813, 7.99, 10.447], [7.493, 1.018, 7.486], [6.986, 10.007, 16.703], [2.914, 3.21, 12.291], [1.676, 6.366, 5.989], [1.841, 2.624, 9.753], [0.093, 10.249, 15.157], [9.812, 2.979, 9.265], [4.261, 6.503, 5.592], [3.426, 9.438, 9.514], [10.233, 6.939, 12.526], [0.707, 5.04, 6.339], [6.978, 0.49, 10.833], [0.707, 1.94, 7.367], [0.25, 7.823, 17.027], [5.08, 1.998, 7.436], [10.037, 1.012, 14.324], [9.073, 4.442, 20.977], [5.585, 2.026, 18.854], [5.634, 10.002, 18.954], [3.822, 1.855, 22.082], [7.322, 1.856, 22.084], [2.248, 1.906, 18.375], [5.571, 5.804, 22.457], [2.19, 8.675, 17.033], [1.857, 9.943, 18.654], [3.566, 7.227, 16.402], [9.209, 4.701, 18.616], [8.958, 8.688, 17.299], [0.318, 8.578, 20.701], [9.074, 2.999, 22.506], [3.821, 8.577, 20.698], [4.466, 1.81, 16.619], [9.055, 3.504, 15.064], [3.825, 5.856, 20.498], [7.228, 4.788, 16.855], [2.176, 7.221, 18.601], [7.316, 8.576, 20.699], [9.066, 9.69, 20.984], [7.319, 5.857, 20.498], [9.067, 0.556, 22.456], [2.074, 4.637, 18.842], [0.426, 6.158, 18.327], [5.569, 9.694, 20.987], [7.326, 3.327, 20.69], [2.07, 2.997, 22.5], [0.328, 0.972, 18.373], [4.88, 2.124, 13.886], [4.189, -0.09, 12.869], [1.118, 5.198, 16.61], [0.322, 5.858, 20.497], [5.574, 4.444, 20.975], [5.57, 0.559, 22.463], [0.318, 7.101, 22.087], [8.987, 1.923, 18.618], [3.82, 7.102, 22.087], [9.907, 8.867, 14.522], [9.066, 8.245, 22.511], [5.586, 4.808, 18.899], [8.905, 3.322, 17.137], [5.517, 7.244, 18.135], [7.24, 6.16, 18.413], [0.32, 1.854, 22.081], [2.069, 5.802, 22.453], [3.824, 3.326, 20.688], [2.07, 0.555, 22.454], [0.318, 0.607, 20.497], [1.488, 7.1, 14.502], [7.198, 0.767, 18.443], [7.316, 7.101, 22.088], [8.994, 7.202, 18.682], [2.118, 3.465, 17.06], [2.069, 9.689, 20.982], [5.495, 8.426, 16.245], [3.849, 6.073, 18.36], [3.9, 4.644, 16.871], [0.29, 2.546, 16.985], [1.607, 9.913, 15.53], [7.481, 7.47, 16.627], [3.827, 0.607, 20.5], [2.069, 8.245, 22.51], [3.995, 0.714, 18.351], [7.435, 1.736, 14.012], [7.317, 0.607, 20.5], [0.322, 3.327, 20.686], [5.567, 8.248, 22.516], [2.073, 4.441, 20.975], [9.07, 5.804, 22.455], [5.572, 3.001, 22.502], [7.45, 5.984, 15.222], [5.75, 6.992, 14.78], [2.807, 4.809, 12.399], [6.23, 2.077, 12.94], [9.449, 2.983, 12.659], [3.5, 0.955, 11.238], [5.568, 3.389, 17.402], [6.128, 0.53, 12.209], [7.281, 5.342, 13.344], [3.768, 5.477, 13.371], [3.993, 9.629, 17.074], [8.945, 9.908, 18.874], [7.188, 2.176, 16.81], [5.177, 9.806, 14.65], [2.578, 3.443, 14.92], [9.15, 4.897, 13.03], [5.558, 6.278, 12.871], [6.02, 0.995, 15.419], [2.81, 5.768, 15.151]]}, "run_times": ["melt and quench of 2 cells with the learned potential PET-MAD, 64 runs (163 atoms): 2,626 to 5,977 s each on 4 vCPUs (AMD EPYC, Intel Xeon).", "r²SCAN relaxation, 128 runs (163 atoms): 97 to 1,027 s each on 16 vCPUs (AMD EPYC, Intel Xeon).", "HSE06 single point, 4 runs (163 atoms): 608 to 987 s each on 16 vCPUs (AMD EPYC, Intel Xeon)."]}